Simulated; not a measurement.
{"formula": "CmZrO4", "space_group": "R-3m", "property": "electric field gradients and quadrupole couplings", "method": {"name": "r²SCAN", "program": "dft", "known_error": "In our tests on 74 crystals, none a known magnet or with a U, 83 quadrupole couplings lay typically 10% from the measured ones, but small ones can be far off, and in four salts with nearly degenerate d orbitals Fe's Mössbauer splittings were mostly 1.6 to 3 times too large."}, "notes": ["The gradients are for atoms at rest. Vzz is the tensor's principal value of largest size. A coupling is the size of eQVzz/h, for the isotope's tabulated quadrupole moment Q (Stone, IAEA, INDC(NDS)-0833, 2021). A site's number counts its element's sites in the structure's order.", "Spin–orbit coupling is left out, which can move the gradients at and beside Cm. In our tests it moved some heavy elements' by next to nothing, and Bi's in Bi₂Se₃ by over half.", "The gradients are those of the magnetic state, whose order, uneven filling of the orbitals or slight distortion can give a site a gradient or an asymmetry that the structure's symmetry forbids. Where it makes a site's atoms differ, the largest is given. An NQR line leaves out the hyperfine field of that order, which would split it.", "The remaining notes are on the crystal's structure and ground state.", "Nearly all the compounds of Cm from which the hull is built are copies of like elements' compounds, so a missing competing phase is likelier than usual.", "A partly filled 5f shell has several states in r²SCAN, and a calculation can end in one that is up to 0.1 eV per atom above the lowest, with another gap and another ranking of the magnetic orders.", "The ground state's moments on curium are the spins alone, without the orbital moments that spin–orbit coupling brings. The real moments on curium, and their order, may be quite different, or they may vanish.", "r²SCAN puts the filled 5f levels of curium too high and the empty ones too low, so the real gap may be much wider than r²SCAN's, as it was by 1.5 to 2 eV in our tests of three dioxides.", "r²SCAN can choose the wrong magnetic order, or give one to a crystal that really has none."], "values": {"sites": {"Cm": {"Vzz_1e21_V_per_m2": null}, "Zr": {"Vzz_1e21_V_per_m2": -4.86, "asymmetry": 0.0, "isotope": "91Zr", "quadrupole_coupling_size_MHz": 20.7, "highest_NQR_line_MHz": 6.2}, "O1": {"Vzz_1e21_V_per_m2": 2.29, "asymmetry": 0.02, "Vzz_axis": "along c (towards a neighbouring Cm)", "isotope": "17O", "quadrupole_coupling_size_MHz": 1.42, "highest_NQR_line_MHz": 0.425}, "O2": {"Vzz_1e21_V_per_m2": -1.22, "asymmetry": 0.4, "Vzz_axis": "along c (towards a neighbouring Zr)", "isotope": "17O", "quadrupole_coupling_size_MHz": 0.756, "highest_NQR_line_MHz": 0.22}}}, "structure": {"cell": {"a": 3.735, "c": 17.934}, "sites": [["Cm", "3a", 0, 0, 0], ["Zr", "3b", 0, 0, 0.5], ["O", "6c", 0, 0, 0.13], ["O", "6c", 0, 0, 0.3802]], "relaxed_in": "r²SCAN", "starting_structure": "a guess, made by putting other elements into another crystal's structure, with its cell estimated from like compounds, by learned potentials and a fit to DFT's volumes"}, "ground_state": {"method": "r²SCAN", "program": "dft", "energy_above_hull_meV_per_atom": 55, "magnetic_order": "antiferromagnetic"}, "notes_on_the_results": {"notes": ["In 10²¹ V/m², Vzz comes out as +2.55 (asymmetry 0.37) at Cm. That isn't given as a value, since the f shell may be partly filled, and this calculation can't be relied on for which of its orbitals are filled.", "By Löwdin's projections, O1's p orbital along the axis of Vzz holds 1.60 electrons, and the two across it 1.67 each on average; O2's p orbital along the axis of Vzz holds 1.65 electrons, and the two across it 1.62 each on average. These counts move charge from anions to cations, so they compare only between sites with like neighbours, and to about 0.03 electron. In our tests an imbalance of under 0.2 electron followed the gradient poorly."]}, "run_times": {"this_property": ["r²SCAN single point with electric field gradients (24 atoms, 400 k-points, spin-polarised): 87 s on 16 vCPUs (Intel Xeon).", "r²SCAN single point (24 atoms, 400 k-points, spin-polarised): 78 s on 16 vCPUs (Intel Xeon).", "Together these used 44 vCPU-minutes."]}}